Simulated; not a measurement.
{"formula": "Sr3ScP3", "space_group": "Pnma", "property": "electronic permittivity and Born charges", "method": {"name": "HSE06 perturbation theory, with the ions held, on the structure from r²SCAN+rVV10", "program": "dft", "known_error": "In our tests of HSE06 on 19 crystals without moments, the electronic permittivity was typically 2% from the measured one, and at worst 35% too low."}, "notes": ["The indices and the reflectance, at normal incidence, hold well below the gap and above the vibrations, and the polarisability is by Clausius and Mossotti's relation. A single permittivity is a mean over directions, and the single index and the reflectance follow from the mean electronic permittivity. The principal indices are listed lowest first, and the birefringence is their spread.", "Tensors have x along a and y in the plane of a and b, and a Born tensor is that of the atom at its site's listed position, with a row for each direction of the field. An element's sites are numbered in the structure's order.", "The structure's stability wasn't tested in HSE06.", "The remaining notes are on the crystal's structure and ground state.", "The gap in r²SCAN+rVV10 is typically 20 to 30% too narrow, by our tests."], "caution": "Some of these results are doubtful; see the notes after them.", "values": {"electronic_permittivity": 6.79, "refractive_index": 2.6, "principal_refractive_indices": [2.591, 2.6, 2.624], "birefringence": 0.033, "reflectance_below_the_gap": 0.198, "electronic_polarisability_Å3_per_formula_unit": 30.4, "electronic_permittivity_tensor": [[6.76, 0, 0], [0, 6.71, 0], [0, 0, 6.89]], "born_charges_e": [{"site": "Sr1", "mean": 2.43, "tensor": [[2.59, 0, -0.11], [0, 2.28, 0], [-0.31, 0, 2.41]]}, {"site": "Sr2", "mean": 2.09, "tensor": [[2.11, 0, -0.22], [0, 2.34, 0], [-0.13, 0, 1.82]]}, {"site": "Sr3", "mean": 2.35, "tensor": [[2.06, 0, -0.12], [0, 2.31, 0], [-0.01, 0, 2.69]]}, {"site": "Sc", "mean": 2.43, "tensor": [[2.31, 0, -0.03], [0, 2.63, 0], [-0.18, 0, 2.34]]}, {"site": "P1", "mean": -3.13, "tensor": [[-2.92, 0, -0.25], [0, -3.89, 0], [-0.27, 0, -2.56]]}, {"site": "P2", "mean": -3.07, "tensor": [[-2.66, 0, -0.14], [0, -2.58, 0], [-0.03, 0, -3.97]]}, {"site": "P3", "mean": -3.1, "tensor": [[-3.49, 0, 0.28], [0, -3.09, 0], [0.43, 0, -2.73]]}]}, "structure": {"cell": {"a": 12.593, "b": 4.377, "c": 14.047}, "sites": [["Sr", "4c", 0.0743, 0.25, 0.0989], ["Sr", "4c", 0.2697, 0.25, 0.2921], ["Sr", "4c", 0.351, 0.25, 0], ["Sc", "4c", 0.049, 0.25, 0.7036], ["P", "4c", 0.0408, 0.25, 0.3552], ["P", "4c", 0.0969, 0.25, 0.8814], ["P", "4c", 0.2368, 0.25, 0.6314]], "relaxed_in": "r²SCAN+rVV10", "starting_structure": "a guess, made by putting other elements into another crystal's structure, and relaxing or resizing it with learned potentials"}, "ground_state": {"method": "r²SCAN+rVV10", "program": "dft", "energy_above_hull_meV_per_atom": 0, "magnetic_order": "none"}, "notes_on_the_results": {"notes": ["Those differ slightly, which adds to the error of any difference between the runs, and can by itself fail a check.", "The field's k-mesh was a little too coarse. So HSE06's response is corrected by two thirds of the change that r²SCAN shows from that mesh to a converged one, since HSE06's electronic permittivity changed by about that share in our tests. Uncorrected, the mean electronic permittivity is 6.60."]}, "run_times": {"this_property": ["HSE06 single point (28 atoms, 6 k-points): 37 s on 16 vCPUs (Intel Xeon).", "HSE06 DFPT permittivity and Born charges with their ground state (28 atoms, 6 k-points): 19 min on 32 vCPUs (Intel Xeon).", "r²SCAN DFPT permittivity and Born charges with their ground state (28 atoms, 6 k-points): 2.6 min on 16 vCPUs (Intel Xeon).", "r²SCAN DFPT permittivity and Born charges with their ground state (28 atoms, 20 k-points, further k-points of its own for the field's response): 2.5 min on 16 vCPUs (Intel Xeon).", "Together these used 12 vCPU-hours."]}}